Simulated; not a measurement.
{"formula": "NaTl3Th2Te6", "space_group": "C2/m", "property": "orbital make-up of the electronic states", "method": {"name": "r²SCAN+rVV10, with Löwdin's projections of the states", "program": "our DFT code", "known_error": "In our tests on 61 crystals, our DFT code and VASP agreed within 0.05 eV on a centre and 1 point on a share nine times in ten, but another choice of orbitals often changes a share by 10 to 60% of itself, and typically moves a centre by 0.1 eV, or by 0.3 for an early metal's d and 0.7 for a metal's p."}, "notes": ["Our DFT code projects the states on free atoms' orbitals, made orthogonal by Löwdin's method, and our own script averages over energy, so counts and shares are approximate.", "A shell's centre is the mean energy of the middle 80% of its filled states, over all its element's atoms, and its marks are the means around their 10% and 90% points. Its count includes its share of the bonds, so a formally empty shell has one too.", "The shares of the highest filled and the lowest empty state are means over any states that are degenerate with them. Those within 0.3 eV can differ, since a flatter band nearby can outweigh that state.", "In reality the 5f states of Th are much changed by spin–orbit coupling and by correlation, which are left out, so their figures are only a rough guide.", "The rest of the states lies in shells that aren't named, such as most elements' outer s, or in no orbital, as between the atoms. Most metals' empty p shells aren't projected on, so their neighbours' counts and shares take in part of that weight.", "The d shell of Th is wide enough to take in part of the neighbours' states, so its weight in the filled states can be too high.", "The f shell of Th is empty in the free atom, so its count is mixed in from other states, and its weight in the filled states depends much on the projection.", "r²SCAN puts the empty f levels of Th too low, so their share of the lowest empty states can be too high.", "These states are calculated without spin–orbit coupling, which would split Te 5p, Th 5f, Th 6d and Tl 6p.", "The remaining notes are on the crystal's structure and ground state.", "The gap in r²SCAN+rVV10 is typically 20 to 30% too narrow, by our tests."], "structure": {"cell": {"a": 7.88, "b": 13.615, "c": 8.474, "beta": 107.75}, "sites": [["Na", "2a", 0, 0, 0], ["Tl", "2d", 0, 0.5, 0.5], ["Tl", "4h", 0, 0.1614, 0.5], ["Th", "4g", 0, 0.3326, 0], ["Te", "4i", 0.2741, 0, 0.7832], ["Te", "8j", 0.2503, 0.3255, 0.7743]], "relaxed_in": "r²SCAN+rVV10", "starting_structure": "a calculated one, made by putting other elements into a structure from the Materials Project or the Crystallography Open Database and relaxing it with the learned potential PET-OMat"}, "values": {"filled_shells": {"Tl 6s": {"electrons_per_atom": 1.9, "centre_eV": -4.84, "lower_mark_eV": -5.9, "upper_mark_eV": -1.1}, "Tl 6p": {"electrons_per_atom": 1.0, "centre_eV": null, "lower_mark_eV": null, "upper_mark_eV": -1.4}, "Th 6d": {"electrons_per_atom": 2.4, "centre_eV": null, "lower_mark_eV": null, "upper_mark_eV": -1.3}, "Th 5f": {"electrons_per_atom": 0.6, "centre_eV": -1.39, "lower_mark_eV": -3.9, "upper_mark_eV": -0.7}, "Te 5s": {"electrons_per_atom": 1.7, "centre_eV": -10.53, "lower_mark_eV": -11.2, "upper_mark_eV": -9.2}, "Te 5p": {"electrons_per_atom": 4.5, "centre_eV": -2.04, "lower_mark_eV": -3.7, "upper_mark_eV": -1.0}}, "shares_within_0.3_eV_of_the_valence_band_top_percent": {"Te 5p": 57, "Tl 6s": 20, "Th 5f": 16, "Th 6d": 2, "Tl 6p": 2, "Te 5s": 2, "the rest": 1}, "shares_within_0.3_eV_of_the_conduction_band_bottom_percent": {"Th 6d": 48, "Th 5f": 29, "Tl 6p": 8, "Te 5p": 7, "Te 5s": 1, "the rest": 7}, "shares_of_the_highest_filled_state_percent": {"Te 5p": 56, "Tl 6s": 21, "Th 5f": 20, "Te 5s": 1, "the rest": 1}, "shares_of_the_lowest_empty_state_percent": {"Th 6d": 65, "Th 5f": 11, "Te 5p": 9, "Tl 6p": 3, "Te 5s": 1, "Tl 6s": 1, "the rest": 10}}, "ground_state": {"method": "r²SCAN+rVV10", "program": "our DFT code", "energy_above_hull_meV_per_atom": 3, "magnetic_order": "none"}, "notes_on_the_results": {"notes": ["Part of Tl 6p lies far down, among the s bands, which pull its lower mark down to −10.6 eV, and can pull its centre too, which comes out at −3.83 eV, so neither is given as a value.", "Part of Th 6d lies far down, among the s bands, which pull its lower mark down to −9.5 eV, and can pull its centre too, which comes out at −2.99 eV, so neither is given as a value.", "Energies are from the valence-band top, and states are counted down to −12 eV, or −17 for Tl 6s, Tl 6p, Th 6d, Te 5s and Te 5p. A shell may have gaps between its marks, so its centre is a mean and needn't be a level. Weight in a distant band can pull a mark far out, and the centre too."]}, "run_times": {"this_property": ["Our DFT code, r²SCAN+rVV10 single point with density of states (12 atoms, 48 k-points, 567-point k-mesh for the density of states): 59 s on 16 vCPUs (AMD EPYC)."]}}